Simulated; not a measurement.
{"formula": "K3CoF6", "space_group": "C2/m", "property": "band gap and magnetic moments under pressure", "method": {"name": "r²SCAN+U (U = 2.3 eV on Co), from cells of slightly less and more volume with the shape and atoms relaxed, at 0 K", "program": "dft", "known_error": "In our tests of r²SCAN on nine mostly stiff crystals without moments, the gap's dE/d ln V was on average 1.0 eV from the measured one and its dE/dP 7 meV per GPa, though a soft crystal's error per GPa can be many times that, and those tests say nothing of a magnet's slopes."}, "notes": ["The remaining notes are on the crystal's structure and ground state.", "In our tests on five chlorides and bromides, the gap in r²SCAN with a U was up to 1.5 eV too narrow. We have tested no fluoride, whose gap may be several eV too narrow.", "r²SCAN+U can choose the wrong magnetic order, or give one to a crystal that really has none.", "With a U, an order of the d orbitals can distort a crystal far more than it really does."], "caution": "Some of these results are doubtful; see the notes after them.", "structure": {"cell": {"a": 10.35, "b": 6.025, "c": 6.216, "beta": 122.82}, "sites": [["K", "2a", 0, 0, 0], ["K", "4i", 0.2415, 0, 0.7308], ["Co", "2d", 0, 0.5, 0.5], ["F", "4i", 0.2909, 0, 0.1975], ["F", "8j", 0.055, 0.2738, 0.349]], "relaxed_in": "r²SCAN+U (U = 2.3 eV on Co)", "starting_structure": "a calculated one from the Materials Cloud three-dimensional crystals database, as copied in the data set Massive Atomic Diversity"}, "values": {"gap_slope_with_pressure_meV_per_GPa": 3.1, "gap_slope_with_log_volume_eV": -0.13, "least_direct_gap_slope_with_log_volume_eV": -0.1, "log_moment_slope_with_log_volume": 0.01, "hydrostatic_bulk_modulus_GPa": 40.9}, "ground_state": {"method": "r²SCAN+U", "program": "dft", "energy_above_hull_meV_per_atom": 6, "band_gap_eV": 2.57, "magnetic_order": "antiferromagnetic"}, "notes_on_the_results": {"notes": ["With 2% less and more volume (steps of 0.02 in ln V), and the shape and atoms relaxed, in the same magnetic order, the pressure changes by +0.86 and −0.78 GPa, which is a bulk modulus of 40.9 GPa. Each 1% of volume changes a by 0.40%, b by 0.46% and c by 0.18%, and the angles too.", "The r²SCAN+U gap changes by +3 meV when squeezed and by −2 meV when stretched, so dE/d ln V is −0.13 eV and dE/dP is 3.1 meV per GPa.", "The least direct gap changes by +2 meV when squeezed and by −2 meV when stretched, so its dE/d ln V is −0.10 eV and its dE/dP is 2.5 meV per GPa.", "The integral of the spin density's size, which is 0.41 μB per atom, changes by −0.01% when squeezed and by +0.01% when stretched, so d ln m/d ln V is 0.01.", "Its elastic constants didn't settle whether the structure is mechanically stable, and these results are for it with its symmetry kept.", "A slope of under 1 eV in the volume is within the method's error, so even its sign is unsure.", "The remaining notes are on the crystal's structure and ground state.", "The crystal's relaxation began in space group Fm-3m with 10 atoms in the primitive cell, and didn't keep that symmetry.", "The crystal lies 6 meV per atom above another structure of this formula, one built by analogy with a form of Na₃NiF₆, in space group P2_1/c."]}, "run_times": {"this_property": ["r²SCAN+U relaxation in a fixed cell, 7 runs (20 atoms, 120 k-points, spin-polarised): from 16 s (1 step) to 55 s (4 steps) on 16 vCPUs (AMD EPYC), summing to 3.7 min.", "r²SCAN+U single point with band energies, 3 runs (20 atoms, 120 k-points, bands at 40 k-points, spin-polarised): 23 to 36 s each on 16 vCPUs (AMD EPYC), summing to 83 s.", "Together these used 81 vCPU-minutes."]}}